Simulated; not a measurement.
{"formula": "TiNi6Al", "space_group": "P4/mmm", "property": "electric field gradients and quadrupole couplings", "method": {"name": "r²SCAN", "program": "our DFT code", "known_error": "In our tests on 74 crystals, none a known magnet or with a U, 83 quadrupole couplings lay typically 10% from the measured ones, but small ones can be far off, and in four salts with nearly degenerate d orbitals Fe's Mössbauer splittings were mostly 1.6 to 3 times too large."}, "notes": ["The gradients are for atoms at rest. Vzz is the tensor's principal value of largest size. A coupling is the size of eQVzz/h, for the isotope's tabulated quadrupole moment Q (Stone, IAEA, INDC(NDS)-0833, 2021). A site's number counts its element's sites in the structure's order.", "The gradients are those of the magnetic state, whose order, uneven filling of the orbitals or slight distortion can give a site a gradient or an asymmetry that the structure's symmetry forbids. Where it makes a site's atoms differ, the largest is given. An NQR line leaves out the hyperfine field of that order, which would split it."], "caution": "Some of these results are doubtful; see the notes after them.", "values": {"sites": {"Ti": {"Vzz_1e21_V_per_m2": 0.5, "asymmetry": 0.0, "isotope": "49Ti", "quadrupole_coupling_size_MHz": 3.0, "highest_NQR_line_MHz": 0.644}, "Ni1": {"Vzz_1e21_V_per_m2": -3.63, "asymmetry": 0.0, "isotope": "61Ni", "quadrupole_coupling_size_MHz": 14.2, "highest_NQR_line_MHz": 7.1}, "Ni2": {"Vzz_1e21_V_per_m2": -1.45, "asymmetry": 0.0, "isotope": "61Ni", "quadrupole_coupling_size_MHz": 5.69, "highest_NQR_line_MHz": 2.84}, "Ni3": {"Vzz_1e21_V_per_m2": -2.82, "asymmetry": 0.06, "isotope": "61Ni", "quadrupole_coupling_size_MHz": 11.1, "highest_NQR_line_MHz": 5.53}, "Al": {"Vzz_1e21_V_per_m2": -0.03}}}, "structure": {"cell": {"a": 3.561, "c": 7.034}, "sites": [["Ti", "1a", 0, 0, 0], ["Ni", "1c", 0.5, 0.5, 0], ["Ni", "1d", 0.5, 0.5, 0.5], ["Ni", "4i", 0, 0.5, 0.253], ["Al", "1b", 0, 0, 0.5]], "relaxed_in": "r²SCAN", "starting_structure": "a calculated one from the Materials Project"}, "ground_state": {"method": "r²SCAN", "program": "our DFT code", "energy_above_hull_meV_per_atom": 0, "magnetic_order": "ferromagnetic", "kind_of_order_is_decided_in_this_method": false}, "notes_on_the_results": {"notes": ["By Löwdin's projections, Al's p orbital along the axis of Vzz holds 0.89 electrons, and the two across it 0.85 each on average. These counts move charge from anions to cations, so they compare only between sites with like neighbours, and to about 0.03 electron. In our tests an imbalance of under 0.2 electron followed the gradient poorly.", "The gradient at Ni1, Ni2 and Ni3 is less sure than the known error says. In our repeats of gradients over 0.3 × 10²¹ V/m² that passed our other checks, our DFT code's and VASP's sizes differed by over a quarter at 17 of 48 sites of Ni and 12 of 44 of Ir, against 4% of all others.", "At Ti, Ni1, Ni2 and Ni3, a coarser mesh of k-points may change the gradient by up to a quarter, or by 0.04 × 10²¹ V/m² where it is small.", "At Al the asymmetry comes out as 0.00, with Vzz along c, and 27Al's coupling and highest NQR line as 0.123 and 0.037 MHz. Only Vzz is given as a value, and it shows only that the gradient is near zero, since in a metal so small a one may be mostly the k-mesh's noise.", "The remaining notes are on the crystal's structure and ground state.", "The magnetic order is undecided, since the lowest states are too close to rank with confidence. DFT often gives a metal weak moments that the real one lacks, so this one's may not be real."]}, "run_times": {"this_property": ["Our DFT code, r²SCAN single point with electric field gradients, 2 runs (8 atoms, spin-polarised): 32 s (2,028 k-points) and 63 s (4,096 k-points) on 16 vCPUs (AMD EPYC).", "Our DFT code, r²SCAN single point (8 atoms, 968 k-points, spin-polarised): 84 s on 4 vCPUs (AMD EPYC).", "Together these used 31 vCPU-minutes."]}}